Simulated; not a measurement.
{"formula": "KAgRe2O8", "space_group": "C2/m", "property": "electric field gradients and quadrupole couplings", "method": {"name": "r²SCAN", "program": "dft", "known_error": "In our tests on 74 crystals, 83 quadrupole couplings of various elements lay typically 10% from the measured ones, and within 25% four times in five, though small ones can be far off."}, "notes": ["The gradients are for atoms at rest. Vzz is the tensor's principal value of largest size. A coupling is the size of eQVzz/h, for the isotope's tabulated quadrupole moment Q (Stone, IAEA, INDC(NDS)-0833, 2021). A site's number counts its element's sites in the structure's order. The gradients are calculated with harder PAW data than usual, which can change the gradients at elements other than Re by about a tenth.", "Spin–orbit coupling is left out, which can move the gradients at and beside Re. In our tests it moved some heavy elements' by next to nothing, and Bi's in Bi₂Se₃ by over half.", "The remaining notes are on the crystal's structure and ground state.", "r²SCAN puts Cu's and Ag's filled d levels too high, so such a compound's gap is typically 0.8 to 1.5 eV too narrow, and can close."], "caution": "Some of these results are doubtful; see the notes after them.", "structure": {"cell": {"a": 10.792, "b": 5.8, "c": 6.795, "beta": 111.9}, "sites": [["K", "2a", 0, 0, 0], ["Ag", "2d", 0, 0.5, 0.5], ["Re", "4i", 0.2113, 0, 0.6837], ["O", "4i", 0.1611, 0, 0.4105], ["O", "4i", 0.3836, 0, 0.7936], ["O", "8j", 0.1452, 0.241, 0.7609]], "relaxed_in": "r²SCAN", "starting_structure": "a calculated one from the Alexandria database"}, "values": {"sites": {"K": {"Vzz_1e21_V_per_m2": -2.18, "asymmetry": 0.54, "isotope": "39K", "quadrupole_coupling_size_MHz": 3.17, "highest_NQR_line_MHz": 1.66}, "Ag": {"Vzz_1e21_V_per_m2": 7.32, "asymmetry": 0.99}, "Re": {"Vzz_1e21_V_per_m2": -9.22, "asymmetry": 0.16, "Vzz_axis": "along a", "isotope": "187Re", "quadrupole_coupling_size_MHz": 433, "highest_NQR_line_MHz": 129}, "O1": {"Vzz_1e21_V_per_m2": 2.59, "asymmetry": 0.46, "isotope": "17O", "quadrupole_coupling_size_MHz": 1.61, "highest_NQR_line_MHz": 0.464}, "O2": {"Vzz_1e21_V_per_m2": 2.04, "asymmetry": 0.31, "isotope": "17O", "quadrupole_coupling_size_MHz": 1.26, "highest_NQR_line_MHz": 0.372}, "O3": {"Vzz_1e21_V_per_m2": 2.79, "asymmetry": 0.85, "isotope": "17O", "quadrupole_coupling_size_MHz": 1.73, "highest_NQR_line_MHz": 0.468}}}, "ground_state": {"method": "r²SCAN", "program": "dft", "energy_above_hull_meV_per_atom": 48, "magnetic_order": "none"}, "notes_on_the_results": {"notes": ["By Löwdin's projections, Re's d orbitals hold 4.62 electrons, and dxy + dx²−y² − (dxz + dyz)/2 − dz² is −0.03, with z along the axis of Vzz. These counts move charge from anions to cations, so they compare only between sites with like neighbours, and to about 0.03 electron. A positive imbalance makes Vzz more positive, but uneven p orbitals, which aren't counted, often outweigh it.", "Where the asymmetry is near 1, Vzz's sign and axis say little."]}, "run_times": {"this_property": ["r²SCAN single point with electric field gradients (12 atoms, 196 k-points, 800 eV cutoff): 98 s on 4 vCPUs (Intel Xeon).", "r²SCAN single point (12 atoms, 196 k-points): 45 s on 4 vCPUs (Intel Xeon).", "Together these used 9.5 vCPU-minutes."]}}